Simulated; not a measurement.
{"formula": "TiSnO4", "space_group": "I-4m2", "property": "large polarons", "method": {"name": "r²SCAN, by Fröhlich's model and Feynman's solution of it, from the band masses, the Born charges and the vibrations at Γ", "program": "dft", "known_error": "In our tests on six simple semiconductors and halides, the electrons' coupling lay within 20% of the value that follows from measurements in five (listed by Devreese, arXiv:cond-mat/0004497) and was half of it in CuCl (whose measured phonon we took from memory), and holes, edges of d or f bands and compounds of Pb, Bi or Po weren't tested."}, "notes": ["Spin–orbit coupling is left out. Where an edge is made of the levels of Sn, other than s levels, it can change that carrier's mass severalfold, and the other values change with the mass.", "Masses are in electron masses, at the polar phonons' energy from each band edge, and α is the Fröhlich coupling. The model leaves out short-range forces, which can trap a carrier whatever its α.", "Here k is in the reciprocal vectors of the cell that is given.", "The remaining notes are on the crystal's structure and ground state.", "The gap in r²SCAN is typically 20 to 30% too narrow, by our tests."], "values": {"electron_frohlich_coupling": null, "electron_polaron_binding_meV": null, "electron_polaron_mass_m_e": null, "hole_frohlich_coupling": 5.43, "hole_polaron_binding_meV": 422, "hole_polaron_mass_m_e": null, "mean_longitudinal_polar_phonon_meV": 72}, "structure": {"cell": {"a": 3.853, "c": 10.197}, "sites": [["Ti", "2a", 0, 0, 0], ["Sn", "2c", 0, 0.5, 0.25], ["O", "4e", 0, 0, 0.1954], ["O", "4f", 0, 0.5, 0.0424]], "relaxed_in": "r²SCAN", "starting_structure": "a calculated one from the Alexandria database"}, "ground_state": {"method": "r²SCAN", "program": "dft", "energy_above_hull_meV_per_atom": 82, "magnetic_order": "none"}, "notes_on_the_results": {"notes": ["ε∞ is 4.83 and ε₀ is 52.9, and 1/ε∞ − 1/ε₀, as a mean over directions, is 0.184. The longitudinal polar modes that screen most lie between 25 and 102 meV. One mean stands for them only roughly.", "Electrons, at Γ: the conductivity mass is 1.2, and α uses ⟨√m⟩² = 1.6. Summed over the polar modes, α is 3.20, and with a mean phonon of 71 meV the length √(ħ/2mω) is 5.8 Å. The polaron is bound by 239 meV, and its mass is 4.2. With the band's anisotropy, the coupling is taken to add to the polaron's mass as α = 4.80 would in a round band. By direction and band, the masses run from about 0.73 to 21 or more, so one mass stands for them only roughly. So heavy a carrier, with so short a length, may really be a small polaron, which this model doesn't describe. None of these numbers for the electrons counts as a value, since in r²SCAN another valley at a point near k = (0, 0, 0.46), or a flat stretch of the band, lies within 0.05 eV of their edge, and the model leaves that out.", "Holes, at a point near k = (0.57, 0.43, 0): the conductivity mass is 4.2, and α uses ⟨√m⟩² = 4.3. Summed over the polar modes, α is 5.43, and with a mean phonon of 72 meV the length √(ħ/2mω) is 3.5 Å. The polaron is bound by 422 meV, and its mass is 22. With the band's anisotropy, the coupling is taken to add to the polaron's mass as α = 5.57 would in a round band. The polaron's mass counts as no value, since at so strong a coupling it rises steeply with any error in α, and the carrier may trap itself.", "The remaining notes are on the crystal's structure and ground state.", "Another structure of this formula, one from the Materials Project in space group Cmmm, lies 56 meV per atom below the crystal."]}, "run_times": {"this_property": ["r²SCAN DFPT Γ-point phonons, permittivity and Born charges with their ground state (6 atoms, 147 k-points, further k-points of its own for the field's response): 30 s on 4 vCPUs (AMD EPYC).", "r²SCAN single point with band energies, 5 runs (6 atoms, 147 k-points): from 5 s (bands at 8 k-points) to 9 s (bands at 92 k-points) on 4 vCPUs (AMD EPYC), summing to 33 s.", "Together these used 4.2 vCPU-minutes."]}}